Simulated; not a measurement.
{"formula": "Sr4LaO(BO3)3", "space_group": "Cm", "property": "elastic stiffness", "method": {"name": "r²SCAN, from the stresses under strains of about 1% with the atoms relaxed, at 0 K", "program": "dft", "known_error": "In our tests of r²SCAN on semiconductors and insulators without moments, the bulk modulus was typically 6% from the measured one (167 crystals), and the shear modulus 4%, mostly too high (57)."}, "notes": ["The constants are the independent ones, in Voigt's notation, with x along a and y in the plane of a and b.", "The first three moduli are a polycrystal's, as Hill's means of Reuss's and Voigt's bounds, and they give the sound speeds and the Debye temperature. The hydrostatic bulk modulus is a single crystal's, in the limit of zero pressure. The minimum conductivity is Cahill's estimate of what vibrations alone would carry in the same solid fully disordered, at high temperature, and isn't the crystal's.", "An elastically stable crystal can still have unstable vibrations.", "The remaining notes are on the crystal's structure and ground state.", "The gap in r²SCAN is typically 20 to 30% too narrow, by our tests."], "structure": {"cell": {"a": 8.447, "b": 16.645, "c": 3.819, "beta": 101.97}, "sites": [["Sr", "4b", 0, 0.1126, 0], ["Sr", "4b", 0.117, 0.3171, 0.3282], ["La", "2a", 0.3605, 0, 0.6739], ["B", "2a", 0.7344, 0, 0.3733], ["B", "4b", 0.3092, 0.1928, 0.7549], ["O", "2a", 0.1956, 0, 0.0952], ["O", "2a", 0.5665, 0, 0.2866], ["O", "4b", 0.1587, 0.1699, 0.5666], ["O", "4b", 0.3182, 0.4281, 0.417], ["O", "4b", 0.3275, 0.264, 0.9432], ["O", "4b", 0.4427, 0.1442, 0.7507]], "relaxed_in": "r²SCAN", "starting_structure": "a calculated one from the Open Quantum Materials Database"}, "values": {"bulk_modulus_GPa": 91.6, "shear_modulus_GPa": 32.6, "young_modulus_GPa": 87.4, "poisson_ratio": 0.34, "elastically_stable": true, "elastic_constants_GPa": {"C11": 142, "C12": 65.7, "C13": 75.1, "C22": 136, "C23": 64.4, "C33": 138, "C44": 20.6, "C55": 36.3, "C66": 42.0, "C15": 1.7, "C25": 1.5, "C35": 4.6, "C46": 4.9}, "density_g_per_cm3": 4.31, "hydrostatic_bulk_modulus_GPa": 91.4, "bulk_modulus_bounds_GPa": [91.4, 91.8], "shear_modulus_bounds_GPa": [31.4, 33.8], "universal_anisotropy_index": 0.4, "bulk_over_shear_modulus": 2.81, "young_moduli_along_x_y_z_GPa": [91.9, 96.9, 89.7], "linear_compressibilities_along_x_y_z_per_TPa": [3.28, 4.07, 3.58], "longitudinal_sound_speed_km_per_s": 5.6, "transverse_sound_speed_km_per_s": 2.75, "mean_sound_speed_km_per_s": 3.09, "debye_temperature_K": 376, "minimum_lattice_thermal_conductivity_W_per_m_K": 1.0}, "ground_state": {"method": "r²SCAN", "program": "dft", "energy_above_hull_meV_per_atom": 9, "magnetic_order": "none"}, "run_times": {"this_property": ["r²SCAN relaxation in a fixed cell for the elastic constants, 7 runs (18 atoms, 81 k-points): from 14 s (5 steps) to 39 s (6 steps) on 16 vCPUs, summing to 3.0 min.", "r²SCAN relaxation in a fixed cell for the elastic constants (18 atoms, 81 k-points, 6 steps): 4 s on one H100 GPU.", "r²SCAN relaxation in a fixed cell for the elastic constants (18 atoms, 81 k-points, 3 steps): 35 s on 4 vCPUs (AMD EPYC 9R45).", "Together these used 51 vCPU-minutes and 4 s of an H100."]}}